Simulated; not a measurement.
{"formula": "La2Ru2I", "space_group": "P6_3/mmc", "property": "magnetic ground state among collinear orders", "method": {"name": "r²SCAN+rVV10", "program": "dft", "known_error": "On metals with no moment on V to Ni or in an f shell in our tests, it told rightly whether a magnet has a net moment or is an antiferromagnet in 4 of 7, gave moments to 7 of 18 that have no magnetic order, and made weak magnets' moments several times too large. Its competing phases and elements may have used any of our builds. Put on one zero, their energies agreed within 0.13 meV per atom in nine of ten, but about one magnetic run in fifty ended in another state."}, "notes": ["The moments are spins alone, and a site's is that within a sphere whose radius is about 0.4 of its atom's shortest bond.", "The values with spin–orbit coupling rest on a further run, with no atom moved and the spins started along c. All the others leave it out.", "The polarisation is averaged over about 0.1 eV.", "The magnetic orders were compared without spin–orbit coupling, which is strong on Ru, and can change which is lowest.", "r²SCAN+rVV10 can give a metal moments that are too large, or that the real one lacks, and can choose the wrong order."], "caution": "Some of these results are doubtful; see the notes after them.", "structure": {"cell": {"a": 4.315, "c": 17.721}, "sites": [["La", "4e", 0, 0, 0.1063], ["Ru", "4f", "1/3", "2/3", 0.5059], ["I", "2c", "1/3", "2/3", 0.25]], "relaxed_in": "r²SCAN+rVV10", "starting_structure": "a calculated one from the Materials Project"}, "values": {"magnetic_order": "ferromagnetic", "kind_of_order_is_decided_in_this_method": false, "net_moment_μB_per_formula_unit": 1.27, "magnetisation_T": 0.1, "site_moments_μB": {"Ru": 0.66}, "spin_polarisation_at_fermi_level_percent": 4, "with_spin_orbit": {"sizes_of_spin_moments_μB": {"Ru": 0.67}, "net_spin_moment_μB_per_formula_unit": 1.32}, "without_it_on_the_same_k_points": {"sizes_of_spin_moments_μB": {"Ru": 0.68}, "net_spin_moment_μB_per_formula_unit": 1.34}, "list_of_orders": [{"order": "parallel spins", "energy_meV_per_magnetic_atom": 0}, {"order": "spins opposed in none of the Ru–Ru pairs at 2.50 Å and all at 8.65 Å", "energy_meV_per_magnetic_atom": 0.6}, {"order": "spins opposed in 1/3 of the Ru–Ru pairs at 2.50 Å and half at 8.65 Å (0.3 μB on Ru)", "energy_meV_per_magnetic_atom": 34}, {"order": "spins opposed in 1/3 of the Ru–Ru pairs at 2.50 Å and all at 8.65 Å (0.3 μB on Ru)", "energy_meV_per_magnetic_atom": 37}]}, "ground_state": {"method": "r²SCAN+rVV10", "program": "dft", "energy_above_hull_meV_per_atom": 1}, "notes_on_the_results": {"notes": ["By their coarse meshes of k-points, the list's energies can be several meV off.", "The magnetic order is undecided, since the lowest states are too close to rank with confidence. One of them has opposed spins and no net moment, and the values are for another.", "This is the lowest state found from 12 collinear starts. The list's distances and energies, per Ru, are from rougher runs with fewer k-points, on the structure relaxed from parallel spins. With the full k-points, and relaxed only where that promised a gain, the best other state lies 0.2 meV per Ru higher. The list leaves out further states, from +37 up."]}}